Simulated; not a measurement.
{"formula": "C11H12Cl2", "space_group": "P-1", "property": "orbital make-up of the electronic states", "method": {"name": "r²SCAN+rVV10, with Löwdin's projections of the states", "program": "our DFT code", "known_error": "In our tests on 61 crystals, our DFT code and VASP agreed within 0.05 eV on a centre and 1 point on a share nine times in ten, but another choice of orbitals often changes a share by 10 to 60% of itself, and typically moves a centre by 0.1 eV, or by 0.3 for an early metal's d and 0.7 for a metal's p."}, "notes": ["Our DFT code projects the states on free atoms' orbitals, made orthogonal by Löwdin's method, and our own script averages over energy, so counts and shares are approximate.", "A shell's centre is the mean energy of the middle 80% of its filled states, over all its element's atoms, and its marks are the means around their 10% and 90% points. Its count includes its share of the bonds, so a formally empty shell has one too.", "Energies are from the valence-band top, and states are counted down to −12 eV, or −17 for C 2p and Cl 3p. A shell may have gaps between its marks, so its centre is a mean and needn't be a level. Weight in a distant band can pull a mark far out, and the centre too.", "The shares of the highest filled and the lowest empty state are means over any states that are degenerate with them. Those within 0.3 eV can differ, since a flatter band nearby can outweigh that state.", "The rest of the states lies in shells that aren't named, such as most elements' outer s, or in no orbital, as between the atoms.", "The remaining notes are on the crystal's structure and ground state.", "In a crystal of molecules, the gap in r²SCAN+rVV10 was typically 35 to 45% narrower than by G₀W₀ in our tests."], "structure": {"cell": {"a": 6.702, "b": 8.674, "c": 9.675, "alpha": 81.61, "beta": 70.27, "gamma": 67.43}, "sites": [["C", "2i", 0.0226, 0.3834, 0.2975], ["C", "2i", 0.0523, 0.2348, 0.2416], ["C", "2i", 0.152, 0.8406, 0.2084], ["C", "2i", 0.1968, 0.3993, 0.3347], ["C", "2i", 0.2576, 0.0999, 0.2214], ["C", "2i", 0.2966, 0.9455, 0.1504], ["C", "2i", 0.3961, 0.7681, 0.2086], ["C", "2i", 0.401, 0.2652, 0.3162], ["C", "2i", 0.4315, 0.1165, 0.2594], ["C", "2i", 0.4328, 0.3643, 0.9008], ["C", "2i", 0.4386, 0.7435, 0.3554], ["H", "2i", 0.0835, 0.7774, 0.7877], ["H", "2i", 0.1367, 0.5123, 0.6883], ["H", "2i", 0.1714, 0.5157, 0.3788], ["H", "2i", 0.2619, 0.3681, 0.916], ["H", "2i", 0.3144, 0.8393, 0.4336], ["H", "2i", 0.3464, 0.9543, 0.031], ["H", "2i", 0.3931, 0.2552, 0.6593], ["H", "2i", 0.408, 0.987, 0.7561], ["H", "2i", 0.4336, 0.6221, 0.4034], ["H", "2i", 0.4399, 0.4872, 0.8605], ["H", "2i", 0.4603, 0.3412, 1.0078], ["H", "2i", 0.4626, 0.7248, 0.6537], ["Cl", "2i", 0.0676, 0.1121, 0.6233], ["Cl", "2i", 0.0688, 0.7704, 0.0812]], "relaxed_in": "r²SCAN+rVV10", "starting_structure": "a measured one from the Crystallography Open Database"}, "values": {"filled_shells": {"C 2p": {"electrons_per_atom": 3.1, "centre_eV": null, "lower_mark_eV": null, "upper_mark_eV": -0.8}, "H 1s": {"electrons_per_atom": 0.7, "centre_eV": -4.78, "lower_mark_eV": -8.7, "upper_mark_eV": -2.4}, "Cl 3p": {"electrons_per_atom": 5.1, "centre_eV": -2.77, "lower_mark_eV": -6.7, "upper_mark_eV": -1.0}}, "shares_within_0.3_eV_of_the_valence_band_top_percent": {"C 2p": 82, "Cl 3p": 13, "H 1s": 4, "the rest": 1}, "shares_within_0.3_eV_of_the_conduction_band_bottom_percent": {"C 2p": 72, "Cl 3p": 8, "H 1s": 5, "the rest": 16}, "shares_of_the_highest_filled_state_percent": {"C 2p": 81, "Cl 3p": 14, "H 1s": 4, "the rest": 1}, "shares_of_the_lowest_empty_state_percent": {"C 2p": 67, "Cl 3p": 9, "H 1s": 6, "the rest": 18}}, "ground_state": {"method": "r²SCAN+rVV10", "program": "our DFT code", "energy_above_hull_meV_per_atom": 160, "magnetic_order": "none"}, "notes_on_the_results": {"notes": ["Part of C 2p lies far down, among the s bands, which pull its lower mark down to −11.3 eV, and can pull its centre too, which comes out at −4.73 eV, so neither is given as a value."]}, "run_times": {"this_property": ["Our DFT code, r²SCAN+rVV10 single point with density of states (50 atoms, 45 k-points, 420-point k-mesh for the density of states): 1.9 min on 16 vCPUs (AMD EPYC)."]}}